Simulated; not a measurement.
{"formula": "Ge2SeS3", "space_group": "Cm", "property": "refractive index and optical absorption", "method": {"name": "r²SCAN+rVV10 by independent particles, moved to HSE06's gap, without excitons, local fields, phonons or spin–orbit coupling", "program": "dft", "known_error": "In our tests on 54 crystals with direct gaps over 1.2 eV, it missed the refractive index measured below the gap by 3% on average, while Abbe numbers were about a quarter too high, and absorption near the edge was often only half the measured."}, "notes": ["Local fields would lower the index and the absorption most for light polarised perpendicular to its chains.", "The onsets share the error of HSE06's gap. In our tests on 150 semiconductors to which it gave 1 to 4 eV, HSE06 missed the measured gap by 0.3 eV on average, and was up to about 1 eV too narrow in ionic ones.", "Coordinates of k are in the reciprocal axes of the conventional cell.", "The remaining notes are on the crystal's structure and ground state.", "The gap in r²SCAN+rVV10 is typically 20 to 30% too narrow, by our tests."], "values": {"refractive_index_at_long_wavelengths": 2.25, "electronic_permittivity": 5.08, "refractive_index_at_589_nm": 2.36, "refractive_index_at_589_nm_by_polarisation": {"at 5° from a": 2.2, "nearly perpendicular to the ab plane": 2.3, "along b": 2.55}, "birefringence_at_long_wavelengths": 0.32, "birefringence_at_589_nm": 0.355, "abbe_number": 16, "onset_of_direct_absorption_at_1_per_μm_eV": 3.32, "onset_above_band_gap_eV": 0.66, "onset_of_direct_absorption_at_10_per_μm_eV": 3.84, "direct_absorption_at_589_nm_per_μm": 0, "efficiency_of_an_ideal_solar_cell_0.5_μm_thick_by_direct_absorption_percent": 2.0}, "structure": {"cell": {"a": 10.683, "b": 5.924, "c": 6.086, "beta": 123.7}, "sites": [["Ge", "4b", 0, 0.2481, 0], ["Se", "2a", 0.367, 0, 0.6423], ["S", "2a", 0.1326, 0, 0.9322], ["S", "2a", 0.6236, 0, 0.3258], ["S", "2a", 0.8732, 0, 0.0812]], "relaxed_in": "r²SCAN+rVV10", "starting_structure": "a calculated one from the Open Quantum Materials Database"}, "ground_state": {"method": "r²SCAN+rVV10", "program": "dft", "energy_above_hull_meV_per_atom": 42, "magnetic_order": "none"}, "notes_on_the_results": {"notes": ["Every transition is moved up by 0.81 eV, which makes the least direct gap 2.77 eV, as in HSE06. The band gap in HSE06 is 2.66 eV, and without phonons nothing is absorbed between the two.", "The transition across r²SCAN+rVV10's least direct gap, at the zone-boundary point k = (1, 0, 0), is forbidden or nearly so: its Kane energy 2|p|²/m is under 0.01 eV. The first transition at that point whose mean Kane energy is 1 eV or more lies 2.27 eV higher.", "Direct absorption that is under 1 per μm, but can still matter in a thick piece, begins at the least direct gap of 2.77 eV.", "Some polarisation reaches 1 per μm at 3.28 eV, and at 3.36 eV all of them do, a spread of 0.08 eV.", "Up to 10 eV, the mean ε₂, smoothed, has peaks of 9.4 at 6.3 eV and 8.5 at 7.5 eV.", "Sunlight (AM1.5G) offers 4.4 mA/cm² above the band gap of 2.66 eV, of which a film 500 nm thick on a mirror, with no reflection at its front, absorbs 0.9. With only the radiative loss of a perfect absorber with that gap, a film's efficiency would be 2.0%."]}, "run_times": {"this_property": ["HSE06 single point with band energies (6 atoms, 60 k-points, bands at 3 k-points): 56 s on 16 vCPUs (AMD EPYC).", "r²SCAN+rVV10 single point with independent-particle optics, 2 runs (6 atoms, 120 k-points): 17 s (1 k-point for the optics, 12 empty bands) and 2.6 min (30 empty bands) on 4 vCPUs (AMD EPYC).", "Together these used 27 vCPU-minutes."]}}